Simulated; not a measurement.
{"formula": "Na3AlP2", "space_group": "Ibam", "property": "spin–orbit splittings at the band edges", "method": {"name": "r²SCAN with spin–orbit coupling", "program": "dft", "known_error": "In our tests on 11 semiconductors with no atom heavier than tellurium, r²SCAN's split-off energies were typically 5% under the measured ones (in Carrier and Wei, arXiv:cond-mat/0403409), while its gaps are usually too narrow, and its spin splittings have had only one test against measurement (Sakano et al., arXiv:1205.3005)."}, "notes": ["The bands, and so the gap, were made self-consistent with spin–orbit coupling, with no atom moved.", "The crystal has an inversion, which with time reversal keeps every level twofold, so no band's spins are split.", "Coordinates of k are in the reciprocal axes of the conventional cell.", "The remaining notes are on the crystal's structure and ground state.", "The gap in r²SCAN is typically 20 to 30% too narrow, by our tests."], "values": {"r²SCAN_gap_without_the_coupling_eV": 1.87, "r²SCAN_gap_with_the_coupling_eV": 1.87, "valence_top_at": "near k = (0.54, 0, 0)", "conduction_bottom_at": "near k = (0, 1, 0.27)", "valence_spin_splitting_meV": 0, "valence_spin_splitting_coefficient_α_eV_Å": 0, "conduction_spin_splitting_meV": 0, "conduction_spin_splitting_coefficient_α_eV_Å": 0}, "structure": {"cell": {"a": 6.758, "b": 13.198, "c": 6.003}, "sites": [["Na", "4a", 0, 0, 0.25], ["Na", "8j", 0.1881, 0.3091, 0], ["Al", "4b", 0.5, 0, 0.25], ["P", "8j", 0.1975, 0.6013, 0]], "relaxed_in": "r²SCAN", "starting_structure": "a measured one from the Crystallography Open Database"}, "ground_state": {"method": "r²SCAN", "program": "dft", "energy_above_hull_meV_per_atom": 0, "magnetic_order": "none"}, "notes_on_the_results": {"notes": ["Without the coupling, neither edge is a threefold level that lies clear of the other bands, so no split-off energy is given."]}, "run_times": {"this_property": ["r²SCAN+SOC single point with band energies (12 atoms, 32 k-points, with a search for the band edges over many further k-points): 10 s on 16 vCPUs (AMD EPYC)."]}}